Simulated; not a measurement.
{"what": "the O 1s and Si 2p XPS lines at a defect", "defect": "a dangling bond on O, backed by one Si", "place": "1.5 Å into the amorphous SiO₂ from interface 1, monolayer MoS₂ under amorphous SiO₂", "stack": "amorphous SiO₂ on monolayer MoS₂", "series": ["XPS lines: the dangling bonds of one stack, in a stack of amorphous SiO₂ on monolayer MoS₂"], "model": "The clean cell has 183 atoms and is 12.7 × 11.0 Å in the plane. It repeats 6 Å of monolayer MoS₂ and 16 Å of amorphous SiO₂, with no vacuum. The periodic stack alternates unstrained monolayer MoS₂ with amorphous SiO₂, whose outermost O atoms are 14 Å apart, across van der Waals gaps. The oxide's faces have 2.9 hydroxyl groups per nm². The oxide was melted and quenched alone, between flat walls, on the learned potential NEP89, and then annealed on the learned potential PET-MAD, while a restraint kept the film from polarising along the normal. This one was chosen from 8 that r²SCAN+rVV10 relaxed, by their energies, gaps, built-in fields and odd coordinations. r²SCAN+rVV10 aged it by keeping whichever of 84 local disturbances lowered it, and relaxed its atoms and its period. It is one model of many possible local structures.", "method": "XPS binding energies by ΔSCF in VASP 6.6.1, with plane waves to 420 eV and PAW potentials, in the screened hybrid HSE06, the meta-GGA r²SCAN and the GGA PBEsol, each self-consistent. A binding energy is the total energy with one core electron taken from one atom, less the ground state's, with the atoms held. The valence electrons relax about the hole. The hole is spherical and has no spin, and the other core electrons are frozen, so there are no multiplets, spin–orbit splittings, satellites or widths. The structures were relaxed beforehand in our DFT code's HSE06 with D3(BJ). The runs have the one k-point (¼, ¼, ¼). The electron leaves the cell, and the hole's periodic images are removed by this study's own solution of Komsa and Pasquarello's model, with the layers' calculated optical permittivities. That leaves a lone hole at its nearest interface, with the thick layer on each side going on for ever, and with any layer of under 8.5 Å between them as it is. No layer has free carriers. That model has 1.6 Å of vacuum on each side of the monolayer, which best fitted the calculated potential about holes in such stacks. The defect has the lowest form that a search found near its site, from starts that were built by rule or proposed by learned potentials. It's named as it was built, and its bonds show what it became. Only a few of the added and near atoms have a hole. Most near ones were picked for a bond to an added atom or for the largest change of their potential in our DFT code, so they aren't typical. Each charge has the spin that a search for lower electronic states found in our DFT code, and keeps it with the hole. Of the charges that stayed at the defect, those given are up to three that HSE06 has lowest as the Fermi level crosses the gap of monolayer MoS₂, with the one at its top, and the neutral one of a bare O vacancy. None under −4 was tried, and those over +4 only for some impurities and added protons. The defect's own images are removed by that model too, with static permittivities, and its cell is lined up with the clean stack at the far atoms. The PAW files are H, Mo_sv, O, S_GW and Si_GW. VASP's warning from BRMIX comes once, as a charged cell's run starts from neutral atoms' densities, and is harmless there. Where mixing didn't settle, a run went on by direct minimisation, and any error from FEXCP is that first try's.", "known_errors": "Against measurements, this study's HSE06 values (r²SCAN's at metals) were off on average by 0.32 eV (28.4%) in 55 shifts of atoms at interfaces or defects (with the right sign in 50 of the 51 of 0.3 eV or more), 0.33 eV (12.1%) in 16 shifts between layers (with the right sign in 16 of the 16 of 0.3 eV or more) and 0.42 eV (42% of a typical shift of 1 eV) in 38 lines counted from another element's or from a metal's Fermi level. Our marks are 25% with nine right signs in ten for each of the first two groups, and 0.5 eV for the third. By those, the first misses. Without GeO₂'s values, whose miss led us to change Ge's PAW file, the first group was 0.29 eV (26.6%) off, and the first misses. 49 more measured values have no calculated one. A measured peak's assignment to a bonding is itself often inferred, and some were measured on another shell, as Ga's and Ge's 3d. Of the shifts in the first two groups, O's 12 were 0.50 eV (32.1%) off; Si's 36 were 0.20 eV (10.8%) off. As a test of the frozen core, HSE06's shifts between gas molecules were set against all-electron ΔSCF in PySCF: O 1s was, on average over 15 shifts, 0.02 eV (1%) off; Si 2p was, on average over 5 shifts, 0.26 eV (12%) too large. In r²SCAN, a cell of twice the area moved six shifts in three clean stacks by up to 0.04 eV (4% of a shift of 1 eV), and a 4 × 4 mesh of k-points by up to 0.01. A shift between two layers includes this model's interface dipole. Its error can only be judged from the band offsets, which have the functional's own error too. In our DFT code's HSE06 its barrier for holes from MoS₂ into amorphous SiO₂, as a mean over its interfaces, is 1.17 eV (30%) under one laboratory's measurement. Over this study's defects the size checks average 0.02, 0.03 and 0.07 eV at charges 0, ±1 and ±2 (about 9, 3 and 6% of the initial-state changes), though far-reaching forms have none. At ±3 and ±4, where few have one, the correction for the defect's images averages 0.4 eV (25%). No higher charge has one, so those are the least sure. ", "conventions": "A shift is positive where the binding energy is higher, and counts from a layer's mean line in the clean stack: O 1s and Si 2p from that of the amorphous SiO₂. A mean line is that of the layer's regular inner atoms, with their mean initial state and the mean screening of up to three of them. A shift's initial-state part is that of the core's Kohn–Sham level in the ground state, and its final-state part is the rest, which comes from how the hole is screened. Each binding energy is calculated as a difference from the same line in a gas, and put on an absolute scale by the measured O 1s at 539.9 eV in H₂O (as given in Huang, J. Chem. Theory Comput., 20, 7990, 2024) and Si 2p at 107.3 eV in SiH₄ (as given in Ozaki, arXiv:1607.05544, 2016). A shift uses no measured value. The valence edge of monolayer MoS₂ is the lone sheet's, at the layer's middle in the clean stack, in each functional's own bands, and a crystal's includes spin–orbit coupling. Its distance from this cell's last filled level is our DFT code's, with r²SCAN's for PBEsol. A measurement from the Fermi level is higher by that level's height over the edge. An IAO charge is an atom's charge in our DFT code's intrinsic atomic orbitals, in HSE06, without the hole. Atoms keep their numbers in the clean stack. A depth counts from the plane that divides two layers, which an interface's own atoms can lie on either side of. Interface 1 is monolayer MoS₂ under amorphous SiO₂. Interface 2 is monolayer MoS₂ over amorphous SiO₂. Added atoms follow the last. A change is an atom's binding energy with the defect, less its own in the clean stack. Places in Å count from the defect's centre, with z across the layers. A size check is what a cell of twice the area, relaxed again, would add to a line's initial-state part, going by the potential at that atom in our DFT code's HSE06. The values don't include it.", "mean_lines_of_the_clean_stack": [{"line": "Si 2p", "layer": "amorphous SiO₂", "inner_atoms": 35, "of_which_a_hole_counts_in_the_mean": 3, "shift_eV": "the zero", "Si 2p binding energy from the valence edge of monolayer MoS₂, eV": {"HSE06": 102.32, "r²SCAN": 102.6, "PBEsol": 102.5}, "standard_deviation_of_their_initial_state_shifts_in_PBEsol_eV": 0.13, "slope_of_the_layer's_initial_state_shifts_along_z_in_PBEsol_eV_per_nm": 0.07, "part of the line that is screening by the other layers, in the continuum model, eV": -0.06}, {"line": "O 1s", "layer": "amorphous SiO₂", "inner_atoms": 69, "of_which_a_hole_counts_in_the_mean": 3, "shift_eV": "the zero", "O 1s binding energy from the valence edge of monolayer MoS₂, eV": {"HSE06": 531.35, "r²SCAN": 531.7, "PBEsol": 531.82}, "standard_deviation_of_their_initial_state_shifts_in_PBEsol_eV": 0.13, "slope_of_the_layer's_initial_state_shifts_along_z_in_PBEsol_eV_per_nm": 0.07, "part of the line that is screening by the other layers, in the continuum model, eV": -0.06}], "the_same_atoms_in_the_clean_stack": [{"atom": "O93", "place": "1.6 Å into the amorphous SiO₂ from interface 1", "bonds_angstrom": {"H177": 0.959, "Si60": 1.634}, "bond_angles_degrees": [117], "iao_charge": -0.85, "O 1s shift, eV": {"HSE06": 0.53, "r²SCAN": 0.53, "PBEsol": 0.52}, "parts_of_PBEsol's_shift_eV": {"initial_state": 0.46, "final_state": 0.06}}, {"atom": "Si60", "place": "2.5 Å into the amorphous SiO₂ from interface 1", "bonds_angstrom": {"O152": 1.61, "O156": 1.614, "O124": 1.621, "O93": 1.634}, "iao_charge": 1.85, "Si 2p shift, eV": {"HSE06": -0.01, "r²SCAN": 0.0, "PBEsol": 0.02}, "parts_of_PBEsol's_shift_eV": {"initial_state": 0.17, "final_state": -0.15}}], "with_the_defect": [{"charge": "−1", "net_spin_moment_mu_B": 0, "Fermi levels at which our DFT code's HSE06 has it lowest of the charges that stayed at the defect, in eV over the valence edge of monolayer MoS₂ where that layer comes nearest, in a gap of 2.12 eV": [0.0, 2.12], "place": "1.5 Å into the amorphous SiO₂ from interface 1", "new_bonds_angstrom": {"O93–H179": 1.38}, "atoms_with_a_hole": [{"atom": "O93", "which": "0.0 Å from the defect's centre", "place": "1.5 Å into the amorphous SiO₂ from interface 1", "bonds_angstrom": {"H179": 1.381, "Si60": 1.55}, "bond_angles_degrees": [134], "iao_charge": -0.98, "O 1s shift, eV": {"HSE06": -4.21, "r²SCAN": -4.15, "PBEsol": -3.94}, "parts_of_PBEsol's_shift_eV": {"initial_state": -3.22, "final_state": -0.72}, "change_eV": {"HSE06": -4.74, "r²SCAN": -4.68, "PBEsol": -4.46}, "parts_of_PBEsol's_change_eV": {"initial_state": -3.69, "final_state": -0.77}, "size_check_eV": -0.08}, {"atom": "Si60", "which": "1.6 Å from the defect's centre", "place": "2.4 Å into the amorphous SiO₂ from interface 1", "bonds_angstrom": {"O93": 1.55, "O124": 1.656, "O152": 1.66, "O156": 1.66}, "iao_charge": 1.77, "Si 2p shift, eV": {"HSE06": -2.24, "r²SCAN": -2.21, "PBEsol": -2.11}, "parts_of_PBEsol's_shift_eV": {"initial_state": -1.86, "final_state": -0.25}, "change_eV": {"HSE06": -2.24, "r²SCAN": -2.21, "PBEsol": -2.13}, "parts_of_PBEsol's_change_eV": {"initial_state": -2.03, "final_state": -0.1}, "size_check_eV": -0.08}], "near_atoms_angstrom": {"O93": [0.0, 0.0, 0.0], "H179": [-0.68, 1.2, 0.01], "Si60": [-0.11, -1.3, 0.84], "O95": [-1.24, 2.12, 0.01], "O152": [-1.58, -1.46, 1.59], "O124": [0.02, -2.71, -0.02], "O156": [1.07, -1.5, 1.98], "S43": [-0.55, -1.28, -2.98], "S15": [1.03, 1.47, -2.97], "O126": [-3.02, 0.78, 1.52], "Si87": [-2.48, 2.22, 0.99], "Si83": [-2.89, -0.69, 2.12], "S46": [-2.14, 1.47, -2.98], "Si56": [2.34, -1.79, 2.9], "S13": [2.62, -1.28, -2.97], "Si75": [0.7, -4.09, 0.38], "O138": [-0.39, -0.8, 4.3]}, "PBEsol's initial-state changes of the near atoms' lines, with no hole, eV": {"O93 1s": -3.69, "Si60 2p": -2.03, "O95 1s": -1.78, "O152 1s": -1.38, "O124 1s": -1.21, "O156 1s": -1.25, "S43 2p": -0.4, "S15 2p": -0.43, "O126 1s": -0.99, "Si87 2p": -1.08, "Si83 2p": -1.01, "S46 2p": -0.36, "Si56 2p": -0.83, "S13 2p": -0.38, "Si75 2p": -0.74, "O138 1s": -0.64}}], "agreement_of_the_functionals_on_the_changes": {"margin": 0.1, "all methods": {"on_each_atom's_sign": {"agree": 2, "disagree": 0}, "on_each_pair's_order": {"agree": 1, "disagree": 0}}, "r²SCAN against HSE06": {"on_each_atom's_sign": {"agree": 2, "disagree": 0}, "on_each_pair's_order": {"agree": 1, "disagree": 0}, "mean_difference": 0.045, "mean_absolute_difference_as_percent_of_the_mean_size": 1.3, "mean_absolute_difference_in_changes_between_atoms_as_percent_of_their_mean_size": 1.2}, "PBEsol against HSE06": {"on_each_atom's_sign": {"agree": 2, "disagree": 0}, "on_each_pair's_order": {"agree": 1, "disagree": 0}, "mean_difference": 0.195, "mean_absolute_difference_as_percent_of_the_mean_size": 5.6, "mean_absolute_difference_in_changes_between_atoms_as_percent_of_their_mean_size": 6.8}}, "median minutes for one hole on 32 CPUs, with each functional starting from the last one's orbitals": {"PBEsol": 2.0, "r²SCAN": 3.2, "HSE06": 10.4}, "run_times": ["single points of the ground state in VASP, in PBEsol, then r²SCAN, then HSE06, 2 runs (182 to 183 atoms): 1,537 to 2,381 s each on 32 vCPUs (AMD EPYC).", "single points with a core hole in VASP, in PBEsol, then r²SCAN, then HSE06, 10 runs (182 to 183 atoms): 750 to 1,547 s each on 32 vCPUs (AMD EPYC, Intel Xeon)."]}